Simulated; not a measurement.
{"formula": "In6S7", "space_group": "P2_1/m", "property": "the band gap in LAK, TASK, mTASK or HLE17, semilocal stand-ins for a hybrid", "method": {"name": "a meta-GGA made for gaps, starting from the crystal as relaxed in r²SCAN", "program": "VASP 6.6.1", "settings": {"functional": "TASK"}, "run_in": "TASK", "in_general": "Each meta-GGA is self-consistent on the ground state's structure and magnetic order, without spin–orbit coupling. Against measured gaps, our mean signed errors for s–p semiconductors and for insulators over 4.5 eV were: TASK +0.1 and −0.5 eV, mTASK +0.4 and +0.5, LAK −0.2 and −2.4, HLE17 −0.3 and −1.7, and r²SCAN −0.6 and −2.5. All were low for oxides with empty d shells, and TASK averaged −0.7 in oxides and fluorides. VASP gives the levels, and our own scripts find the band edges. Any check in GPAW calls Libxc through a wrapper of our own for LAK and HLE17, and makes some of its PAW files afresh."}, "structure": {"cell": {"a": 9.168, "b": 3.906, "c": 17.39, "beta": 101.98}, "sites": [["In", "2e", 0.0239, 0.25, 0.1035], ["In", "2e", 0.0711, 0.25, 0.6238], ["In", "2e", 0.327, 0.25, 0.9689], ["In", "2e", 0.4719, 0.25, 0.7768], ["In", "2e", 0.6442, 0.25, 0.4531], ["In", "2e", 0.8172, 0.25, 0.6875], ["S", "2e", 0.1163, 0.25, 0.8485], ["S", "2e", 0.1671, 0.25, 0.4971], ["S", "2e", 0.2381, 0.25, 0.2286], ["S", "2e", 0.537, 0.25, 0.0894], ["S", "2e", 0.5583, 0.25, 0.5898], ["S", "2e", 0.7511, 0.25, 0.324], ["S", "2e", 0.8313, 0.25, 0.9675]], "relaxed_in": "r²SCAN", "starting_structure": "a measured one from the Crystallography Open Database"}, "values": {"band_gap_in_TASK_in_eV": 0.92, "excess_of_the_least_direct_gap_over_the_band_gap_in_TASK_in_eV": 0}, "notes_on_the_results": {"notes": ["Band gap in TASK, by VASP, on the structure that r²SCAN gave: 0.92 eV, direct, at the zone-boundary point k = (0, 0, 0.5). Here k is in the reciprocal axes of the conventional cell.", "Band gap in r²SCAN itself, by our DFT code in the ground state: 0.46 eV, direct, at the zone-boundary point k = (0, 0, 0.5)."]}, "run_times": {"this_calculation": ["VASP, TASK ground state and band-edge search (26 atoms, 36 k-points): 73 min on 16 vCPUs (AMD EPYC)."]}}